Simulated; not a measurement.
{"material": "amorphous SiO₂/largely crystalline HfO₂ with an oxide layer of 50% Mo and 50% Yb", "family": "dipole layers between amorphous silica and largely crystalline hafnia", "design": {"dopant": "Yb", "codopant": "Mo", "share": 50}, "added_cations_1e14_per_cm2": {"Mo": 3.63, "Yb": 3.63}, "method": "Learned potentials made this structure. NEP89 quenched the two films, and PET-MAD relaxed them, and then, with every mass set to 25 u, melted the middle of the stack at 5000 K, held it at 3200 K for 4.5 ps, cooled it to 1400 K in 9 ps and then to 100 K, and relaxed it. r²SCAN in VASP at 420 eV (PAW, Γ point, dipole correction) then relaxed it for up to 12 steps, towards 0.12 eV/Å. Atoms tagged 0 stayed where the potentials put them, and those tagged 2 moved as one body. A threshold shift is the vacuum step of a blank, which is the same stack with a layer of HfO₂, less this stack's. The learned potential is poor for open 4f shells, so it melted Lu in place of Yb, and only the DFT relaxation tells the two apart. There Yb is trivalent, with its 4f electrons held in the core, so their levels are left out of the gap. Our DFT code has no PAW file of Eu, Gd or Yb with 4f in the core, so VASP calculated these cells. The undoped ones are our DFT code's.", "check_against_measurements": "This method missed its check: for six elements, differences between mean shifts were 0.32 V off, where 0.25 was allowed and predicting no change gives 0.44. That supports a large change's direction, and not its size. The other quantities are unchecked. No measured shift was compared for Mo. No measured shift was compared for Yb.", "limits": "There is no silicon channel, gate metal or fixed charge, and the layer was put at the interface by hand. The potentials have no explicit long-range electrostatics. PET-MAD's energies favour large dipoles more than r²SCAN's do, so it probably exaggerates differences between layers. The slab's free faces can set its gap. The melt's height is fixed by an assumed volume for each oxide, which the added thickness mostly repeats.", "note": "This is one small glass. Its step scatters from glass to glass by 0.6 to 1.2 V, depending on the layer, so only the mean of many is a prediction. A state's shares are of its weight inside VASP's PAW spheres, and another division would give other shares.", "zero_of_the_shifts": "The blank only adds HfO₂ to HfO₂, which should shift nothing, yet its vacuum step lies 0.26 ± 0.05 V from that of the stack with no layer, for an unknown cause. So the zero of these shifts is unsure by about that much, and those from the blank were mostly more negative than the measured ones. This layer's mean shift is negative from the blank and positive from the stack with no layer, so the calculation doesn't show which way it moves a threshold.", "threshold_shift_of_all_cells_V": {"mean": -0.118, "standard_error": 0.078, "cells": 128, "mean_from_the_stack_with_no_layer": 0.147}, "r2SCAN": {"vacuum_step_hafnia_less_silica_eV": -1.591, "slab_gap_eV": 2.598, "highest_filled_state_shares": {"O": 0.95, "Si": 0.0, "Hf": 0.05, "Yb": 0.0, "Mo": 0.0}, "lowest_empty_state_shares": {"O": 0.25, "Si": 0.0, "Hf": 0.03, "Yb": 0.02, "Mo": 0.71}, "threshold_shift_V": -0.099, "largest_force_left_eV_per_angstrom": 0.81, "dopants": {"Mo": {"effective_coordination_number": 4.3, "oxygen_bond_angstrom": 1.809, "share_of_its_oxygens_on_Si": 0.28, "share_of_its_oxygens_on_Hf": 0.22}, "Yb": {"effective_coordination_number": 6.05, "oxygen_bond_angstrom": 2.237, "share_of_its_oxygens_on_Si": 0.48, "share_of_its_oxygens_on_Hf": 0.24}}, "Si_O_Si_bridges": 42, "oxygens_on_one_Si": 13, "O_O_bonds": 0}, "structure_from_the_learned_potentials": {"cell_angstrom": [10.5, 10.5, 30.0], "elements": "O O O O O O O O O Si O O Si Si O Si Si Si O O O O O O O Si O O O O O Si O O O O O O O O O O Si Si Si O Si O O O Si O O O Si Si O O Si Si Si O Si O Si Si O O Si O Si Si O Hf O O O O O O O Hf Hf O O O Hf Hf O Hf O O O Hf Hf O Hf O O O Hf O O O O O O Hf O O O O Hf O O Hf O Hf Hf O O O O Hf O Hf O O O O O Hf O Hf Hf O Hf Hf O Hf O Hf O O O Yb O O O O O Mo O Mo O O O O Yb O O O Yb O O Mo Mo O O Yb", "tags": "10010001001010111010110111011000110111100011001000000010111011111011000022212112122111212112221111111212121121222111112212211211122222122122212211111111111111111111111111", "positions_angstrom": [[1.819, 2.014, 10.238], [7.977, 2.748, 6.92], [0.426, 9.484, 7.502], [7.089, 4.385, 14.528], [2.584, 2.646, 5.792], [4.185, 0.449, 6.254], [9.515, 9.741, 5.315], [1.545, 5.728, 9.902], [2.039, 4.202, 7.819], [7.746, 1.691, 8.115], [8.588, 1.143, 11.802], [6.371, 1.012, 7.659], [2.534, 0.757, 9.484], [0.568, 9.525, 5.876], [4.658, 3.947, 13.348], [5.28, 5.077, 9.762], [1.487, 5.508, 11.503], [9.56, 9.828, 8.29], [6.604, 0.066, 10.27], [1.297, 8.131, 5.378], [8.582, 6.442, 10.036], [4.173, 0.729, 9.674], [8.597, 4.931, 5.678], [9.162, 1.491, 14.47], [7.586, 2.284, 9.629], [1.901, 2.433, 11.782], [0.085, 3.268, 6.29], [7.23, 8.282, 11.301], [5.516, 6.321, 10.746], [8.351, 9.051, 7.534], [9.152, 0.88, 8.12], [5.559, 10.349, 6.911], [3.412, 1.978, 12.251], [8.785, 6.493, 14.136], [2.138, 6.81, 7.554], [2.042, 9.884, 10.153], [9.395, 9.118, 9.761], [6.104, 2.066, 11.962], [1.98, 4.041, 11.928], [9.245, 4.48, 8.262], [2.243, 1.184, 7.945], [7.773, 6.522, 7.629], [9.971, 6.857, 13.112], [5.791, 7.627, 11.72], [9.147, 3.828, 6.754], [1.614, 5.299, 5.496], [4.737, 2.955, 12.047], [8.038, 7.598, 5.293], [1.598, 0.23, 5.543], [6.657, 4.666, 8.889], [1.607, 3.85, 6.3], [4.051, 5.562, 8.812], [10.165, 6.702, 6.658], [6.602, 9.758, 5.772], [7.215, 1.407, 10.956], [1.216, 6.734, 6.219], [0.607, 1.833, 12.567], [0.986, 5.362, 17.198], [5.215, 9.974, 9.658], [2.69, 1.112, 6.375], [1.967, 4.004, 17.274], [2.491, 6.625, 12.123], [8.698, 7.961, 10.696], [4.771, 8.762, 10.627], [9.504, 1.934, 12.912], [8.066, 5.465, 8.81], [4.737, 3.828, 10.664], [9.68, 8.001, 12.013], [8.619, 6.443, 6.257], [5.19, 9.317, 8.143], [2.451, 5.576, 8.567], [8.099, 9.102, 5.923], [5.632, 3.923, 22.89], [4.162, 7.424, 24.277], [2.867, 2.177, 24.652], [7.082, 5.69, 21.067], [5.309, 9.174, 24.703], [2.241, 4.273, 18.928], [1.781, 2.235, 20.88], [8.162, 3.925, 22.7], [6.851, 0.428, 19.132], [6.749, 5.674, 23.181], [1.498, 2.177, 23.177], [10.118, 3.898, 19.203], [9.891, 7.35, 18.876], [1.886, 7.484, 19.118], [1.499, 9.176, 23.175], [0.627, 5.709, 19.352], [0.06, 2.174, 24.704], [3.045, 0.458, 20.615], [4.772, 3.991, 19.056], [2.868, 9.178, 24.65], [2.866, 5.68, 24.651], [4.162, 0.424, 24.28], [8.601, 3.891, 20.605], [4.824, 1.263, 15.299], [3.308, 3.944, 20.582], [7.233, 3.932, 19.113], [4.388, 5.677, 20.908], [4.35, 2.064, 20.653], [5.956, 8.97, 19.202], [2.912, 7.426, 22.693], [9.792, 0.316, 18.919], [5.307, 5.673, 24.703], [7.044, 9.11, 20.989], [8.117, 5.676, 24.656], [4.316, 9.401, 20.344], [5.936, 2.31, 19.366], [0.382, 3.926, 22.891], [9.602, 9.127, 20.766], [0.383, 7.426, 22.89], [0.061, 9.175, 24.703], [9.413, 7.425, 24.283], [1.795, 9.175, 21.048], [7.037, 2.186, 21.053], [5.868, 5.663, 19.474], [2.997, 7.305, 15.198], [0.538, 9.107, 19.314], [4.161, 3.923, 24.281], [8.162, 0.425, 22.698], [9.624, 5.703, 20.839], [8.118, 2.177, 24.658], [8.164, 7.424, 22.698], [0.482, 1.984, 19.173], [1.853, 5.675, 21.026], [6.75, 2.176, 23.183], [4.69, 7.304, 19.044], [1.167, 2.593, 17.38], [0.555, 7.238, 14.296], [2.912, 0.426, 22.694], [5.634, 0.426, 22.89], [9.415, 0.424, 24.281], [0.384, 0.425, 22.887], [1.497, 5.677, 23.177], [3.245, 7.445, 20.547], [5.309, 2.174, 24.707], [6.75, 9.175, 23.18], [8.393, 0.37, 20.536], [5.636, 7.424, 22.889], [9.412, 3.925, 24.284], [8.118, 9.178, 24.655], [8.511, 7.379, 20.575], [2.91, 3.926, 22.696], [0.059, 5.676, 24.705], [1.862, 9.441, 13.644], [2.818, 8.747, 11.728], [8.936, 3.437, 13.107], [6.636, 8.328, 14.999], [0.578, 8.484, 16.515], [0.043, 5.651, 12.201], [1.831, 0.279, 19.047], [1.811, 8.562, 15.187], [4.582, 8.075, 12.806], [8.351, 3.203, 15.026], [5.281, 5.871, 15.427], [7.176, 7.349, 19.052], [4.391, 1.345, 18.057], [3.261, 3.957, 16.341], [4.147, 6.121, 13.573], [7.093, 2.532, 16.171], [5.5, 9.522, 17.178], [2.83, 9.935, 16.219], [9.931, 6.434, 16.161], [7.84, 6.411, 16.468], [9.503, 4.197, 15.867], [4.367, 0.274, 16.644], [6.902, 6.668, 14.921], [9.523, 2.051, 20.753], [6.303, 6.532, 13.042], [5.19, 3.602, 15.436]]}, "structure_after_r2SCAN": {"cell_angstrom": [10.5, 10.5, 30.0], "elements": "O O O O O O O O O Si O O Si Si O Si Si Si O O O O O O O Si O O O O O Si O O O O O O O O O O Si Si Si O Si O O O Si O O O Si Si O O Si Si Si O Si O Si Si O O Si O Si Si O Hf O O O O O O O Hf Hf O O O Hf Hf O Hf O O O Hf Hf O Hf O O O Hf O O O O O O Hf O O O O Hf O O Hf O Hf Hf O O O O Hf O Hf O O O O O Hf O Hf Hf O Hf Hf O Hf O Hf O O O Yb O O O O O Mo O Mo O O O O Yb O O O Yb O O Mo Mo O O Yb", "tags": "10010001001010111010110111011000110111100011001000000010111011111011000022212112122111212112221111111212121121222111112212211211122222122122212211111111111111111111111111", "positions_angstrom": [[1.848, 1.776, 10.296], [7.977, 2.748, 6.92], [0.426, 9.484, 7.502], [7.324, 4.268, 14.45], [2.584, 2.646, 5.792], [4.185, 0.449, 6.254], [9.515, 9.741, 5.315], [1.58, 5.737, 9.934], [2.039, 4.202, 7.819], [7.746, 1.691, 8.115], [8.697, 1.044, 11.746], [6.371, 1.012, 7.659], [2.58, 0.618, 9.435], [0.568, 9.525, 5.876], [4.958, 3.95, 13.253], [5.278, 5.023, 9.742], [1.561, 5.379, 11.521], [9.56, 9.828, 8.29], [6.698, 0.015, 10.218], [1.297, 8.131, 5.378], [8.65, 6.413, 10.029], [4.209, 0.662, 9.714], [8.597, 4.931, 5.678], [9.258, 1.379, 14.428], [7.63, 2.286, 9.625], [2.002, 2.263, 11.806], [0.085, 3.268, 6.29], [7.312, 8.233, 11.306], [5.586, 6.221, 10.765], [8.351, 9.051, 7.534], [9.152, 0.88, 8.12], [5.559, 10.349, 6.911], [3.539, 1.962, 12.284], [8.971, 6.433, 14.142], [2.138, 6.81, 7.554], [2.164, 9.667, 9.968], [9.433, 9.096, 9.749], [6.219, 2.024, 11.883], [1.928, 3.87, 11.853], [9.245, 4.48, 8.262], [2.243, 1.184, 7.945], [7.773, 6.522, 7.629], [10.134, 6.931, 13.128], [5.874, 7.553, 11.68], [9.147, 3.828, 6.754], [1.614, 5.299, 5.496], [4.87, 2.921, 12.012], [8.038, 7.598, 5.293], [1.598, 0.23, 5.543], [6.657, 4.666, 8.889], [1.607, 3.85, 6.3], [4.051, 5.562, 8.812], [10.165, 6.702, 6.658], [6.602, 9.758, 5.772], [7.319, 1.348, 10.918], [1.216, 6.734, 6.219], [0.751, 1.608, 12.626], [1.442, 5.575, 16.582], [5.287, 9.946, 9.652], [2.69, 1.112, 6.375], [2.407, 4.249, 16.522], [2.64, 6.402, 12.165], [8.772, 7.928, 10.682], [4.917, 8.666, 10.574], [9.649, 1.764, 12.867], [8.066, 5.465, 8.81], [4.741, 3.738, 10.59], [9.781, 7.993, 11.987], [8.619, 6.443, 6.257], [5.19, 9.317, 8.143], [2.451, 5.576, 8.567], [8.099, 9.102, 5.923], [6.678, 4.158, 22.072], [5.209, 7.658, 23.459], [3.913, 2.411, 23.834], [8.053, 5.962, 20.188], [6.355, 9.408, 23.885], [3.118, 4.506, 18.048], [2.787, 2.456, 20.103], [9.208, 4.159, 21.882], [7.778, 0.651, 18.364], [7.795, 5.908, 22.363], [2.544, 2.411, 22.359], [11.094, 4.115, 18.585], [10.712, 7.419, 18.111], [2.767, 7.691, 18.383], [2.545, 9.41, 22.357], [1.553, 5.945, 18.706], [1.106, 2.408, 23.886], [4.016, 0.694, 19.83], [5.764, 4.235, 17.953], [3.914, 9.413, 23.832], [3.912, 5.914, 23.833], [5.208, 0.658, 23.462], [9.572, 4.118, 19.874], [5.524, 1.413, 14.578], [4.314, 4.172, 19.65], [8.246, 4.165, 18.379], [5.381, 5.83, 19.921], [5.326, 2.304, 19.657], [6.867, 9.258, 18.478], [3.958, 7.66, 21.875], [10.694, 0.592, 18.193], [6.353, 5.907, 23.884], [8.023, 9.381, 20.246], [9.163, 5.911, 23.838], [5.268, 9.624, 19.651], [6.985, 2.574, 18.405], [1.428, 4.16, 22.073], [10.559, 9.334, 19.927], [1.429, 7.66, 22.072], [1.107, 9.41, 23.885], [10.459, 7.659, 23.465], [2.777, 9.42, 20.25], [8.029, 2.416, 20.217], [6.928, 5.932, 18.43], [3.157, 7.38, 15.112], [1.467, 9.364, 18.486], [5.207, 4.157, 23.463], [9.209, 0.66, 21.88], [10.612, 5.956, 20.167], [9.165, 2.412, 23.839], [9.21, 7.658, 21.88], [1.388, 2.177, 18.498], [2.897, 5.869, 20.241], [7.796, 2.41, 22.364], [5.658, 7.585, 18.258], [1.784, 2.774, 16.639], [0.587, 7.502, 14.35], [3.958, 0.66, 21.876], [6.68, 0.66, 22.072], [10.461, 0.658, 23.463], [1.43, 0.66, 22.068], [2.544, 5.911, 22.359], [4.228, 7.648, 19.727], [6.355, 2.409, 23.889], [7.796, 9.409, 22.362], [9.332, 0.611, 19.756], [6.682, 7.659, 22.071], [10.458, 4.159, 23.466], [9.164, 9.412, 23.837], [9.445, 7.613, 19.811], [3.956, 4.16, 21.878], [1.106, 5.91, 23.887], [2.076, 9.391, 13.274], [2.937, 8.451, 11.458], [9.195, 3.318, 13.05], [7.009, 8.305, 14.953], [1.141, 9.141, 16.375], [0.192, 5.665, 12.315], [2.751, 0.512, 18.283], [2.126, 8.75, 14.915], [4.648, 7.924, 12.746], [8.639, 3.163, 14.946], [5.527, 5.918, 15.409], [8.155, 7.755, 18.276], [4.84, 1.868, 17.067], [3.447, 4.367, 15.328], [4.202, 5.959, 13.667], [7.513, 2.505, 16.305], [6.101, 9.91, 16.658], [3.418, 10.13, 15.474], [10.053, 6.421, 16.11], [7.916, 6.11, 16.473], [9.823, 4.166, 15.723], [4.938, 0.512, 15.921], [7.098, 6.638, 14.779], [10.5, 2.266, 20.06], [6.508, 6.504, 13.021], [5.518, 3.674, 15.467]]}, "run_times": ["melt and quench of 2 cells with the learned potential PET-MAD, 64 runs (170 atoms): 2,215 to 4,688 s each on 4 vCPUs (AMD EPYC, Intel Xeon).", "r²SCAN relaxation in VASP, 128 runs (170 atoms): 1,305 to 7,396 s each on 16 vCPUs (AMD EPYC, Intel Xeon).", "HSE06 single point in VASP, 4 runs (170 atoms): 1,923 to 3,424 s each on 16 vCPUs (AMD EPYC, Intel Xeon)."]}